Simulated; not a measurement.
{"series": "AlN with n Sr on cation sites and n Ti on cation sites, in a cell of 48 formula units, stress-free", "what_changes": "the number n", "about": "These values are gathered from the members' own records, and the series may have further members that aren't given here. A pair of members is compared in the methods that have both. The methods disagree on it if two put it in opposite orders, each by more than any stated margin, and it's otherwise too close to tell if one is within that margin. Signs are counted likewise. A percentage is null where the mean size is within the margin. Agreement between methods doesn't show that they're right.", "quantities": [{"quantity": "the rock salt phase's energy over the wurtzite phase's, in meV per formula unit"}, {"quantity": "the wurtzite phase's gap, in eV", "methods_and_checks": ["DFT, from structures that the learned potential PET-MAD proposed. Each semilocal functional has its own relaxations, and any other method is a single point on those of r²SCAN+rVV10. The gap counts a defect's level. The nearest checks against measurements follow. The HSE06 gap, against AlScN, AlBN, AlYN and ZnMgO films: 12% off on 13 values (mark 10%); the changes are 39% off; 7 of 8 go the right way. This missed our marks."], "agreement": {"margin": 0.03, "all methods": {"on_each_pair's_order": {"agree": 10, "disagree": 0}}}}, {"quantity": "the barrier to uniform reversal by the layered hexagonal structure, in meV per formula unit"}, {"quantity": "the barrier on the lowest free path found, in meV per formula unit"}, {"quantity": "the polarisation that reverses by the layered hexagonal structure, in μC/cm²", "methods_and_checks": ["DFT, from structures that the learned potential PET-MAD proposed. Each semilocal functional has its own relaxations, and any other method is a single point on those of r²SCAN+rVV10. The nearest checks against measurements follow, for r²SCAN+rVV10. The polarisation, against the remanent one of AlScN, AlBN, AlYN, AlGdN, GaScN and ZnMgO films: 7% off on 15 values (mark 10%); the changes are 37% off; 6 of 6 go the right way. This met our marks."], "agreement": {"margin": 0.3, "all methods": {"on_each_pair's_order": {"agree": 6, "disagree": 0}}}}]}